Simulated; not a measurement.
{"formula": "CaY6Te8", "space_group": "Fm-3m", "property": "Bader charges", "method": {"name": "r²SCAN+rVV10, with Bader's analysis of the density", "program": "our DFT code", "known_error": "In our tests on over 100 crystals, our DFT code's and VASP's mean charges of an element differed by 0.01 e in the median, and by about 0.3 e at most, in perchlorates, where our DFT code's match a calculation with all the electrons."}, "notes": ["Sites are numbered by element in the order of the structure's list, and are given only where an element's atoms differ by 0.05 e or more.", "A Bader charge is not an oxidation state: in a salt it's usually smaller, and in an alloy it also counts how the atoms share the space.", "Our own script averages the atoms' charges, and gives any maximum of the density on a bond between two like atoms of a non-metal or metalloid to those atoms.", "Electrons between the atoms, as in an electride, count as an atom's unless the density has a maximum there.", "The values leave out spin–orbit coupling."], "values": {"mean_charges_e": {"Ca": 1.42, "Y": 1.71, "Te": -1.46}, "charges_of_unlike_sites_e": {"Te1": -1.6, "Te2": -1.42}, "mean_basin_volumes_Å3": {"Ca": 14.2, "Y": 17.0, "Te": 43.1}}, "structure": {"cell": {"a": 12.264}, "sites": [["Ca", "4a", 0, 0, 0], ["Y", "24d", 0, 0.25, 0.25], ["Te", "8c", 0.25, 0.25, 0.25], ["Te", "24e", 0.2565, 0, 0]], "relaxed_in": "r²SCAN+rVV10", "starting_structure": "a calculated one from the Alexandria database"}, "ground_state": {"method": "r²SCAN+rVV10", "program": "our DFT code", "energy_above_hull_meV_per_atom": 24, "magnetic_order": "none"}, "run_times": {"this_property": ["Our DFT code, r²SCAN+rVV10 single point with Bader charges (15 atoms, 6×6×6 k-mesh): 36 s on 4 vCPUs (AMD EPYC)."]}}